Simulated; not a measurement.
{"formula": "Ba4Ga4SnSe12", "space_group": "P-42_1c", "property": "effective masses", "method": {"name": "r²SCAN+rVV10 without spin–orbit coupling or phonons, as the bare bands' conductivity masses, averaged over each edge's carriers at 300 K", "program": "The DFT code and BoltzTraP2 26.3.1", "known_error": "We have no test on bands as narrow as its holes', whose masses depend strongly on the functional, and whose real carriers often hop as small polarons, while in our tests the electrons' masses of 12 semiconductors were 8% off HSE06's."}, "notes": ["A carrier's mass is the harmonic mean over directions.", "The distance to the next band is the least at one k-point, among the states within 0.1 eV of the edge.", "Spin–orbit coupling on its heavy atoms can change the masses markedly.", "The remaining notes are on the crystal's structure and ground state.", "The gap in r²SCAN+rVV10 is typically 20 to 30% too narrow, by our tests.", "With spin–orbit coupling a gap in r²SCAN+rVV10 is usually too narrow, so it needn't be nearer the real one than the gap without."], "caution": "The crystal's structure or ground state is in some doubt; see the notes after the results.", "values": {"electron_mass_mₑ": 0.95, "electron_masses_by_direction_mₑ": {"in the ab plane": 1.1, "along c": 0.75}, "electron_density_of_states_mass_mₑ": 0.97, "effective_density_of_conduction_states_at_300_K_per_cm3": 2.4e+19, "conduction_bottom_at": "Γ", "distance_to_the_next_conduction_band_eV": 0.1, "hole_mass_mₑ": 4.1, "hole_masses_by_direction_mₑ": {"in the ab plane": 4.8, "along c": 3.1}, "hole_density_of_states_mass_mₑ": 8.6, "effective_density_of_valence_states_at_300_K_per_cm3": 6.3e+20, "valence_top_at": "Γ", "distance_to_the_next_valence_band_eV": 0.0}, "structure": {"cell": {"a": 13.663, "c": 6.487}, "sites": [["Ba", "8e", 0.0207, 0.3062, 0.4534], ["Ga", "8e", 0.1431, 0.7556, 0.9477], ["Sn", "2a", 0, 0, 0], ["Se", "8e", 0.0138, 0.6417, 0.9559], ["Se", "8e", 0.0919, 0.8947, 0.7422], ["Se", "8e", 0.1961, 0.794, 0.2924]], "relaxed_in": "r²SCAN+rVV10", "starting_structure": "a measured one from the Crystallography Open Database"}, "ground_state": {"method": "r²SCAN+rVV10", "program": "dft", "energy_above_hull_meV_per_atom": 0, "magnetic_order": "none"}, "notes_on_the_results": {"notes": ["The remaining notes are on the crystal's structure and ground state.", "The ground state's band edges weren't searched for again with spin–orbit coupling, so its gap with that may be too wide."]}, "run_times": {"this_property": ["r²SCAN+rVV10 single point with band energies, 7 runs (42 atoms, 8 k-points): from 17 s (bands at 1 k-point) to 11 min (bands at 320 k-points) on 16 vCPUs (AMD EPYC), summing to 33 min.", "BoltzTraP2, band interpolation and Boltzmann transport (42 atoms, 11 bands, 345 irreducible k-points): 7 s on 4 vCPUs (Intel Xeon).", "Together these used 8.9 vCPU-hours."]}}